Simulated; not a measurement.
{"formula": "ZrS2", "space_group": "P-3m1", "property": "the band gap in the modified Becke–Johnson potential, a semilocal stand-in for a hybrid", "method": {"name": "the mBJ potential, starting from the crystal as relaxed in r²SCAN+rVV10", "program": "VASP 6.6.1", "run_in": "mBJ", "in_general": "Tran and Blaha's potential (2009) is made for gaps. It is self-consistent on the ground state's structure and magnetic order, without spin–orbit coupling. In our tests against measured gaps, it erred by 0.2 eV without bias for 29 common s–p semiconductors, where r²SCAN was 0.55 too low. mBJ averaged 0.7 too low for wide-gap insulators, 0.4 for empty d shells and 1.3 for copper(I). Open d shells can be far off. VASP gives the potential and its levels, and our own scripts find the band edges.", "caveats": ["The authors of mBJ fitted its two parameters to the measured band gaps of 23 solids, and this crystal may have been among them."]}, "values": {"band_gap_in_mBJ_in_eV": 1.34, "excess_of_the_least_direct_gap_over_the_band_gap_in_mBJ_in_eV": 0.53}, "structure": {"cell": {"a": 3.674, "c": 5.86}, "sites": [["Zr", "1a", 0, 0, 0], ["S", "2d", "1/3", "2/3", 0.2462]], "relaxed_in": "r²SCAN+rVV10", "starting_structure": "a calculated one from the Materials Project"}, "notes_on_the_results": {"notes": ["Band gap in mBJ, by VASP, on the structure that r²SCAN+rVV10 gave: 1.34 eV, indirect, from a point near k = (0.06, 0, 0) to L. The least direct gap is 1.88 eV, at Γ. Here k is in the reciprocal axes of the conventional cell.", "The potential's strength c, which follows from the cell's mean of |∇ρ|/ρ, is 1.25. Becke and Johnson's own potential has c = 1.", "Band gap in r²SCAN+rVV10 itself, by our DFT code in the ground state: 1.16 eV, indirect, from a point near k = (0.06, 0.03, 0) to L."]}, "run_times": {"this_calculation": ["VASP, mBJ ground state and band-edge search (3 atoms, 144 k-points): 40 s on 16 vCPUs (Intel Xeon)."]}}